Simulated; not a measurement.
{"formula": "Fe3B", "space_group": "Pnma", "property": "electric field gradients and quadrupole couplings", "method": {"name": "r²SCAN", "program": "dft", "known_error": "In our tests on 74 crystals, none a known magnet or with a U, 83 quadrupole couplings lay typically 10% from the measured ones, but small ones can be far off, and in four salts with nearly degenerate d orbitals Fe's Mössbauer splittings were mostly 1.6 to 3 times too large."}, "notes": ["The gradients are for atoms at rest. Vzz is the tensor's principal value of largest size. A coupling is the size of eQVzz/h, for the isotope's tabulated quadrupole moment Q (Stone, IAEA, INDC(NDS)-0833, 2021). A site's number counts its element's sites in the structure's order.", "The gradients are those of the magnetic state, whose order, uneven filling of the orbitals or slight distortion can give a site a gradient or an asymmetry that the structure's symmetry forbids. Where it makes a site's atoms differ, the largest is given. An NQR line leaves out the hyperfine field of that order, which would split it.", "The remaining notes are on the crystal's structure and ground state.", "A crystal with this formula and space group has been made, but this one began from another, predicted structure, and needn't have the same arrangement of atoms.", "r²SCAN puts the magnetic metals Cr, Fe and Co too low in energy beside many of their compounds, so one that has been made can seem unstable, most of all where that element is among its competing phases.", "r²SCAN can give a metal moments that are too large, or that the real one lacks, and can choose the wrong order."], "caution": "Some of these results are doubtful; see the notes after them.", "structure": {"cell": {"a": 8.183, "b": 2.878, "c": 6.785}, "sites": [["Fe", "4c", 0.0734, 0.25, 0.1344], ["Fe", "4c", 0.1587, 0.25, 0.7328], ["Fe", "4c", 0.3847, 0.25, 0.9518], ["B", "4c", 0.3072, 0.25, 0.4552]], "relaxed_in": "r²SCAN", "starting_structure": "a calculated one from the Open Quantum Materials Database"}, "values": {"sites": {"Fe1": {"Vzz_1e21_V_per_m2": 1.99, "asymmetry": 0.57}, "Fe2": {"Vzz_1e21_V_per_m2": -4.36, "asymmetry": 0.22}, "Fe3": {"Vzz_1e21_V_per_m2": -2.91, "asymmetry": 0.22}, "B": {"Vzz_1e21_V_per_m2": 0.26, "asymmetry": 0.3, "Vzz_axis": "at 64° to its shortest bond (to Fe)", "isotope": "11B", "quadrupole_coupling_size_MHz": 0.259, "highest_NQR_line_MHz": 0.131}}}, "ground_state": {"method": "r²SCAN", "program": "dft", "energy_above_hull_meV_per_atom": 80, "magnetic_order": "ferromagnetic"}, "notes_on_the_results": {"notes": ["By Löwdin's projections, B's p orbital along the axis of Vzz holds 0.98 electrons, and the two across it 0.98 each on average. These counts move charge from anions to cations, so they compare only between sites with like neighbours, and to about 0.03 electron. In our tests an imbalance of under 0.2 electron followed the gradient poorly.", "At Fe1, Fe2 and Fe3, a coarser mesh of k-points may change the gradient by up to a quarter, or by 0.04 × 10²¹ V/m² where it is small.", "The remaining notes are on the crystal's structure and ground state.", "Another structure of this formula, one from the Materials Project in space group Pnma too but with its atoms arranged differently, lies 58 meV per atom below the crystal."]}, "run_times": {"this_property": ["r²SCAN single point with electric field gradients, 2 runs (16 atoms, spin-polarised): 27 s (540 k-points) and 2.0 min (1,176 k-points) on 16 vCPUs.", "r²SCAN single point (16 atoms, 540 k-points, spin-polarised): 91 s on 16 vCPUs (Intel Xeon).", "Together these used 63 vCPU-minutes."]}}